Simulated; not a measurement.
{"formula": "ZnWO4", "space_group": "P2/c", "property": "the optical frequencies, with the atoms that move in each", "method": {"name": "lattice dynamics at Γ, starting from the crystal as relaxed in r²SCAN+D3", "program": "our DFT code", "run_in": "r²SCAN+D3", "as_run": ["Our DFT code calculated the vibrations at Γ by perturbation theory in r²SCAN+D3, for the relaxed crystal."], "in_general": "The harmonic frequencies at the zone centre of the primitive cell are calculated in the ground state's own method and magnetic order, for a metal or an insulator. They leave out the longitudinal shift, anharmonicity and the rest of the zone, so they can't show that a crystal is stable. Against 15 or more crystals' measurements, r²SCAN's and HSE06's highest frequency was typically 2 or 3% off, more if soft. Our DFT code gives the force constants, or VASP the forces on displaced atoms, from which our own scripts take them. The scripts impose the crystal's symmetry and the acoustic sum rule, and find the modes."}, "notes": ["Our DFT code calculated the vibrations at Γ by perturbation theory in r²SCAN+D3, for the relaxed crystal."], "structure": {"cell": {"a": 4.659, "b": 5.701, "c": 4.903, "beta": 90.48}, "sites": [["Zn", "2e", 0, 0.1786, 0.25], ["W", "2f", 0.5, 0.6832, 0.25], ["O", "4g", 0.2436, 0.1229, 0.5969], ["O", "4g", 0.2824, 0.3942, 0.064]], "relaxed_in": "r²SCAN+D3", "starting_structure": "a measured one from the Crystallography Open Database"}, "values": {"lowest_optical_vibration_at_Γ_in_cm⁻¹": 90, "highest_vibration_at_Γ_without_the_longitudinal_shift_in_cm⁻¹": 906}, "notes_on_the_results": {"notes": ["Optical vibrations at Γ in cm⁻¹, each with the element that has the largest share of its kinetic energy: 90 (78% W), 125 (57% Zn), 146 (51% Zn), 148 (74% Zn), 163 (79% Zn), 170 (72% Zn), 182 (75% Zn), 193 (73% O), 200 (50% W), 241 (84% O), 262 (87% O), 279 (40% W), 279 (62% O), 282 (98% O), 319 (98% O), 322 (93% O), 343 (90% O), 346 (98% O), 367 (92% O), 412 (98% O), 436 (100% O), 462 (98% O), 512 (98% O), 517 (96% O), 548 (100% O), 551 (90% O), 664 (96% O), 670 (97% O), 713 (97% O), 760 (89% O), 789 (91% O), 864 (99% O), 906 (97% O). In a polar crystal these are the transverse frequencies.", "Each element's frequency in cm⁻¹, if one of its atoms moved in every primitive cell, all in step, with the other atoms held, as a root mean square over sites and directions: Zn 175, W 254 and O 519. The root mean square of all the frequencies at Γ, with the three acoustic ones as zero, is 442 cm⁻¹."]}, "run_times": {"this_calculation": ["Our DFT code, r²SCAN+D3 DFPT Γ-point phonons with their ground state (12 atoms, 72 k-points): 3.5 min on 16 vCPUs (Intel Xeon)."]}}